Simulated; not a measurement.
{"formula": "C8H12CoN2O4S", "space_group": "Pmc2_1", "property": "surface energy and band edges", "of": {"face": "(0 1 1)", "terminations": ["H (out of C2H), with CH4 at 0.45 Å, C2H2 (out of C2H4) at 0.61 Å, 2 C (out of C2O2) at 1.06 Å, 3 C (out of 5 C) at 1.31 Å, 2 N at 1.49 Å, H at 1.67 Å, Co (out of CoCH2) at 1.96 Å, H4O at 2.19 Å, 2 H at 2.48 Å, H at 2.63 Å, CoO2 at 2.76 Å, S (out of HS) at 3.01 Å and O at 3.18 Å beneath it as cut", "H (out of HS), with CH2 (out of CoCH2) at 1.12 Å, 2 C (out of 5 C) at 1.68 Å, 2 O (out of C2O2) at 2.07 Å, 2 H (out of C2H4) at 2.40 Å, SO at 2.90 Å, 2 C (out of C2H) at 3.01 Å and 2 H at 3.13 Å beneath it as cut"]}, "method": {"name": "r²SCAN+rVV10 on a slab", "program": "dft"}, "notes": ["The cut isn't flat, but goes round some atoms.", "The cut breaks 2.6 Co–O (2.05 to 2.22 Å) bonds per nm², besides 3.4 H···O (2.06 Å) hydrogen bonds, for the two new faces together.", "The slab's two sides differ, so its energy and stress are their means, and any pair of numbers is in the order of the terminations.", "The slab is bare and stoichiometric. A learned potential (PET-OMat) chose its cut.", "The remaining notes are on the crystal's structure and ground state.", "Without a U, the gap in r²SCAN+rVV10 of a compound with moments on an open d shell can be several times too narrow.", "r²SCAN+rVV10 can choose the wrong magnetic order, or give one to a crystal that really has none."], "caution": "Some of these results are doubtful; see the notes after them.", "values": {"mean_surface_energy_J_per_m2": null, "ionisation_energy_eV": null, "electron_affinity_eV": null}, "structure": {"cell": {"a": 10.743, "b": 4.759, "c": 9.691}, "sites": [["N", "4c", 0.3452, 0.045, 0], ["H", "2a", 0, 0.1376, 0.359], ["H", "2a", 0, 0.3933, 0.7125], ["H", "4c", 0.1997, 0.4199, 0.127], ["H", "4c", 0.215, 0.219, 0.4065], ["H", "4c", 0.2448, 0.0963, 0.8196], ["H", "4c", 0.335, 0.0146, 0.6002], ["H", "4c", 0.3685, 0.2528, 0.0042], ["Co", "2b", 0.5, 0.151, 0.4141], ["C", "2a", 0, -0.0292, 0.4356], ["C", "2a", 0, 0.4443, 0.1338], ["C", "4c", 0.1133, 0.131, 0.9839], ["C", "4c", 0.1129, 0.3405, 0.0846], ["C", "4c", 0.2295, 0.0059, 0.9221], ["O", "2b", 0.5, 0.106, 0.7448], ["O", "2b", 0.5, 0.4644, 0.5735], ["O", "4c", 0.3892, 0.4549, 0.2903], ["S", "2b", 0.5, 0.4148, 0.7249]], "relaxed_in": "r²SCAN+rVV10", "starting_structure": "a measured one from the Crystallography Open Database", "slab": {"atoms": 280, "thickness_A": 21.4, "surface_cell": {"a": 10.74, "b": 10.8, "gamma": 90.0}}}, "ground_state": {"method": "r²SCAN+rVV10", "program": "dft", "energy_above_hull_meV_per_atom": 163, "magnetic_order": "ferromagnetic", "kind_of_order_is_decided_in_this_method": false}, "notes_on_the_results": {"notes": ["Those differ slightly, which adds to the error of any difference between the runs, and can by itself fail a check.", "As cut, the slab seems to have an electric field inside, from a polar cut or from charge that passes between its sides, and it wasn't relaxed. Another termination of this face needn't have one. Such a field tilts a slab's levels, and makes its energy depend on its thickness. So its figures are unreliable, and none is given as a value.", "The remaining notes are on the crystal's structure and ground state.", "The magnetic order is undecided, since the lowest states are too close to rank with confidence."], "on_the_method": {"known_error": "None applies, since it gives no value."}}, "run_times": {"this_property": ["The learned potential PET-OMat, first guess at the structure, which DFT may not use (56 atoms): 18 s on 4 vCPUs (AMD EPYC).", "The learned potential PET-OMat, screening and relaxations of candidate slabs, 7 runs: from 10 s (at most 96 atoms) to 35 min (at most 200 atoms, 9 faces) on 16 vCPUs, summing to 62 min.", "r²SCAN+rVV10 relaxation in a fixed cell, 7 runs (spin-polarised, cell with vacuum): from 59 s (56 atoms, 8 k-points, 9 steps) to 11 min (280 atoms, 4 k-points, 17 steps) on 16 vCPUs (AMD EPYC), summing to 34 min.", "r²SCAN+rVV10 single point, 14 runs (spin-polarised): from 28 s (56 atoms, 45 k-points) to 6.7 min (56 atoms, 576 k-points) on 16 vCPUs (AMD EPYC), summing to 30 min.", "r²SCAN+rVV10 single point (280 atoms, 36 k-points, spin-polarised, cell with vacuum): 19 min on 32 vCPUs (Intel Xeon).", "r²SCAN+rVV10 single point with band energies, 4 runs (spin-polarised): from 23 s (56 atoms, 20 k-points, bands at 1 k-point) to 11 min (280 atoms, 6 k-points, bands at 12 k-points, cell with vacuum) on 16 vCPUs (AMD EPYC), summing to 21 min.", "HSE06 single point, 2 runs (56 atoms, spin-polarised): 2.0 min (20 k-points) and 2.7 min (6 k-points, cell with vacuum) on 16 vCPUs (AMD EPYC).", "r²SCAN+rVV10 single point, with its SCF unconverged (280 atoms, 4 k-points, spin-polarised, cell with vacuum): 30 min on 32 vCPUs (AMD EPYC).", "r²SCAN+rVV10 single point (280 atoms, 4 k-points, spin-polarised, cell with vacuum): 2.2 h on 32 vCPUs (AMD EPYC).", "Together these used 138 vCPU-hours.", "These runs were for 5 cuts of its faces together."]}}